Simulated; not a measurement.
{"formula": "Eu(OH)Br", "space_group": "C2/m", "property": "Mössbauer parameters", "of": {"nucleus": "151Eu"}, "method": {"name": "r²SCAN", "program": "dft", "known_error": "In our tests its isomer shifts missed 26 measured ones by 1.3 mm/s on average, of a range of 14."}, "notes": ["The parameters are for atoms at rest. Velocities are for the γ ray of 21.54 keV. The coupling is eQVzz, for the ground level's tabulated quadrupole moment Q of +903 mb (Stone, IAEA, INDC(NDS)-0833, 2021).", "The isomer shift is against EuF₃, from the density at the nucleus by a straight line that is fitted to the measured shifts of 26 sites. It spreads the shifts of Eu(II) about half as widely again as they are measured. For Eu(III) it has held only in oxides and a fluoride. Beside Cl and Br, r²SCAN left that ion partly divalent, and its shift 4 mm/s too low. We haven't compared this nucleus's calculated couplings with measured ones.", "Spin–orbit coupling is left out, which can move the gradients at and beside Eu. In our tests it moved some heavy elements' by next to nothing, and Bi's in Bi₂Se₃ by over half.", "The gradients are those of the magnetic state, whose order, uneven filling of the orbitals or slight distortion can give a site a gradient or an asymmetry that the structure's symmetry forbids.", "The remaining notes are on the crystal's structure and ground state.", "r²SCAN can make the volume of a compound of divalent Eu 5% too small.", "r²SCAN puts europium's filled 4f states too high, so the real gap may be much wider than r²SCAN's.", "r²SCAN can choose the wrong magnetic order, or give one to a crystal that really has none."], "caution": "The crystal's structure or ground state is in some doubt; see the notes after the results.", "structure": {"cell": {"a": 11.011, "b": 4.235, "c": 7.213, "beta": 107.3}, "sites": [["Eu", "4i", 0.198, 0, 0.2692], ["O", "4i", 0.3509, 0, 0.5967], ["H", "4i", 0.4413, 0, 0.6154], ["Br", "4i", 0.1062, 0, 0.8151]], "relaxed_in": "r²SCAN", "starting_structure": "a calculated one, made by putting other elements into a structure from the Materials Project or the Crystallography Open Database and relaxing it with the learned potential PET-OMat"}, "values": {"sites": {"Eu": {"isomer_shift_mm_per_s": -13.3, "quadrupole_coupling_mm_per_s": 16.59, "Vzz_1e21_V_per_m2": 13.2, "asymmetry": 0.56, "Vzz_axis": "at 66° to its shortest bond (to O)"}}}, "ground_state": {"method": "r²SCAN", "program": "dft", "energy_above_hull_meV_per_atom": 0, "magnetic_order": "ferromagnetic"}, "notes_on_the_results": {"notes": ["No hyperfine field is given, since in our tests at Eu and Gd its contact part was 3 to 8 times the whole measured field.", "The remaining notes are on the crystal's structure and ground state.", "Going by its formulas, the lowest mixture of competing phases holds more trivalent Eu than the crystal does. r²SCAN binds that ion too weakly, and so puts the crystal too low against that mixture."]}, "run_times": {"this_property": ["r²SCAN single point with electric field gradients (8 atoms, 288 k-points, spin-polarised): 17 s on 16 vCPUs (Intel Xeon)."]}}